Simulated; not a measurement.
{"formula": "Sc3AuGa5", "space_group": "P-62m", "property": "relaxed structure and formation energy", "method": {"name": "r²SCAN", "program": "dft", "known_error": "On alloys and other crystals with few anions or none in our tests, it missed measured formation enthalpies by 0.05 eV per atom and volumes by 1.5% on average. Its competing phases and elements may have used any of our builds. Put on one zero, their energies agreed within 0.13 meV per atom in nine of ten, but about one magnetic run in fifty ended in another state."}, "notes": ["A learned potential took the relaxation's first steps, and DFT finished it. No distortion of lower symmetry was looked for, except any that an order of spins or orbitals brings, so the crystal may be unstable against one.", "The values with spin–orbit coupling rest on a further run, with no atom moved. All the others leave it out.", "The hull is built from a list of measured and predicted phases of these elements, in the same method. Most of those were relaxed by a learned potential and then loosely by DFT, which in a few left the potential's cell as it was.", "In our tests the cohesive energies of 22 transition metals missed by 0.4 eV per atom on average, and a compound carries its elements' errors in proportion.", "The states at the Fermi level are averaged over about 0.1 eV.", "A label such as Ga1 counts that element's sites, in the structure's order.", "The formation energy is relative to hcp Sc (ferromagnetic in r²SCAN, unlike the real metal; the moments lower that metal by about 40 meV per Sc atom), fcc Au and α-Ga.", "Our list of phases has no other structure of this formula, so none was compared."], "values": {"formation_energy_eV_per_atom": -0.69, "energy_above_hull_meV_per_atom": 7, "cohesive_energy_eV_per_atom": 3.99, "band_gap_eV": 0.0, "states_at_fermi_level_per_eV_per_atom": 0.33, "unenhanced_sommerfeld_coefficient_mJ_per_K2_per_mol_of_atoms": 0.78, "density_g_per_cm3": 7.08, "volume_Å3_per_atom": 17.73, "magnetic_order": "none", "formation_energy_with_spin_orbit_eV_per_atom": -0.7, "band_gap_with_spin_orbit_eV": 0.0, "states_at_fermi_level_with_spin_orbit_per_eV_per_atom": 0.33, "dimensions_of_bonding": 3, "is_polar": false, "nearest_neighbours_Å": {"Ga–Ga": 2.54, "Au–Ga": 2.67, "Sc–Au": 2.83}, "neighbours": {"Sc": "1 Au at 2.83 Å, 10 Ga (4 at 2.87, 2 at 2.98 and 4 at 3.22 Å) and 4 Sc at 3.46 Å", "Au": "6 Ga at 2.67 Å and 3 Sc at 2.83 Å", "Ga1": "3 Ga at 2.54 Å and 6 Sc at 2.87 Å", "Ga2": "4 Ga (2 at 2.54 and 2 at 2.94 Å), 2 Au at 2.67 Å and 6 Sc (2 at 2.98 and 4 at 3.22 Å)"}, "lowest_mixture_of_other_formulas": [{"formula": "Sc2AuGa3", "space_group": "P3m1", "share_of_atoms": 0.667, "formation_energy_eV_per_atom": -0.734, "structure_is_by_analogy": true}, {"formula": "ScGa2", "space_group": "Imma", "share_of_atoms": 0.333, "formation_energy_eV_per_atom": -0.624, "structure_is_from": "the Materials Project"}], "energy_above_that_mixture_meV_per_atom": 7}, "structure": {"cell": {"a": 6.688, "c": 4.119}, "sites": [["Sc", "3f", 0.4234, 0, 0], ["Au", "1a", 0, 0, 0], ["Ga", "2d", "1/3", "2/3", 0.5], ["Ga", "3g", 0.7459, 0, 0.5]], "relaxed_in": "r²SCAN", "before_relaxation": {"source": "a guess, made by putting other elements into another crystal's structure, and relaxing or resizing it with learned potentials", "space_group": "P-62m", "cell": {"a": 6.682, "c": 4.138}, "sites": [["Sc", "3f", 0.4281, 0, 0], ["Au", "1a", 0, 0, 0], ["Ga", "2d", "1/3", "2/3", 0.5], ["Ga", "3g", 0.7484, 0, 0.5]]}}, "notes_on_the_results": {"notes": ["The relaxed crystal is itself among the listed phases, one built by analogy with a form of Lu₃NiGa₅.", "No lower state came from starting with parallel or opposed spins."]}, "run_times": {"relaxation_and_ground_state": ["The learned potential PET-MAD, first guess at the structure, which DFT may not use (9 atoms): 16 s on 4 vCPUs (AMD EPYC).", "r²SCAN single point, 11 runs: from 8 s (9 atoms, 243 k-points, light settings) to 30 s (9 atoms, 243 k-points, spin-polarised, light settings) on 4 vCPUs, summing to 3.2 min.", "r²SCAN single point, 3 runs (18 atoms, spin-polarised, light settings): from 22 s to 25 s (both of those: 180 k-points) on 16 vCPUs (AMD EPYC), summing to 71 s.", "r²SCAN relaxation (9 atoms, 324 k-points, 5 steps): 19 s on 4 vCPUs (AMD EPYC).", "r²SCAN single point with band energies (9 atoms, 360 k-points, bands at 134 k-points): 14 s on 16 vCPUs (AMD EPYC).", "r²SCAN single point with density of states (9 atoms, 175 k-points, 1,400-point k-mesh for the density of states): 20 s on 4 vCPUs (AMD EPYC).", "r²SCAN+SOC single point with density of states (9 atoms, 175 k-points, 1,400-point k-mesh for the density of states): 22 s on 16 vCPUs (AMD EPYC).", "Together these used 45 vCPU-minutes."]}}